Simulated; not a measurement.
{"formula": "La4Zr3O12", "space_group": "P1", "property": "electric field gradients and quadrupole couplings", "method": {"name": "r²SCAN", "program": "dft", "known_error": "In our tests on 74 crystals, 83 quadrupole couplings of various elements lay typically 10% from the measured ones, and within 25% four times in five, though small ones can be far off."}, "notes": ["The gradients are for atoms at rest. Vzz is the tensor's principal value of largest size. A coupling is the size of eQVzz/h, for the isotope's tabulated quadrupole moment Q (Stone, IAEA, INDC(NDS)-0833, 2021). A site's number counts its element's sites in the structure's order.", "The remaining notes are on the crystal's structure and ground state.", "The gap in r²SCAN is typically 20 to 30% too narrow, by our tests."], "caution": "Some of these results are doubtful; see the notes after them.", "values": {"sites": {"La1": {"Vzz_1e21_V_per_m2": -14.1, "asymmetry": 0.48, "Vzz_axis": "at 34° to its shortest bond (to O)", "isotope": "139La", "quadrupole_coupling_size_MHz": 70.4, "highest_NQR_line_MHz": 14.7}, "La2": {"Vzz_1e21_V_per_m2": -10.4, "asymmetry": 0.37, "Vzz_axis": "towards a neighbouring O", "isotope": "139La", "quadrupole_coupling_size_MHz": 52.1, "highest_NQR_line_MHz": 11.0}, "La3": {"Vzz_1e21_V_per_m2": -14.5, "asymmetry": 0.98, "isotope": "139La", "quadrupole_coupling_size_MHz": 72.3, "highest_NQR_line_MHz": 13.9}, "La4": {"Vzz_1e21_V_per_m2": 18.8, "asymmetry": 0.17, "Vzz_axis": "at 74° to its shortest bond (to O)", "isotope": "139La", "quadrupole_coupling_size_MHz": 93.5, "highest_NQR_line_MHz": 20.0}, "Zr1": {"Vzz_1e21_V_per_m2": 12.5, "asymmetry": 0.68, "isotope": "91Zr", "quadrupole_coupling_size_MHz": 53.3, "highest_NQR_line_MHz": 14.9}, "Zr2": {"Vzz_1e21_V_per_m2": 11.9, "asymmetry": 0.24, "isotope": "91Zr", "quadrupole_coupling_size_MHz": 50.5, "highest_NQR_line_MHz": 15.0}, "Zr3": {"Vzz_1e21_V_per_m2": 8.31, "asymmetry": 0.82, "isotope": "91Zr", "quadrupole_coupling_size_MHz": 35.4, "highest_NQR_line_MHz": 9.64}, "O1": {"Vzz_1e21_V_per_m2": 1.62, "asymmetry": 0.35, "isotope": "17O", "quadrupole_coupling_size_MHz": 1.01, "highest_NQR_line_MHz": 0.295}, "O2": {"Vzz_1e21_V_per_m2": 2.4, "asymmetry": 0.77, "isotope": "17O", "quadrupole_coupling_size_MHz": 1.48, "highest_NQR_line_MHz": 0.407}, "O3": {"Vzz_1e21_V_per_m2": -2.89, "asymmetry": 0.74, "isotope": "17O", "quadrupole_coupling_size_MHz": 1.79, "highest_NQR_line_MHz": 0.494}, "O4": {"Vzz_1e21_V_per_m2": -1.86, "asymmetry": 0.81, "isotope": "17O", "quadrupole_coupling_size_MHz": 1.15, "highest_NQR_line_MHz": 0.314}, "O5": {"Vzz_1e21_V_per_m2": -1.43, "asymmetry": 0.71, "isotope": "17O", "quadrupole_coupling_size_MHz": 0.887, "highest_NQR_line_MHz": 0.246}, "O6": {"Vzz_1e21_V_per_m2": -2.19, "asymmetry": 0.73, "isotope": "17O", "quadrupole_coupling_size_MHz": 1.35, "highest_NQR_line_MHz": 0.374}, "O7": {"Vzz_1e21_V_per_m2": -2.4, "asymmetry": 0.73, "isotope": "17O", "quadrupole_coupling_size_MHz": 1.48, "highest_NQR_line_MHz": 0.41}, "O8": {"Vzz_1e21_V_per_m2": 1.6, "asymmetry": 0.63, "isotope": "17O", "quadrupole_coupling_size_MHz": 0.989, "highest_NQR_line_MHz": 0.278}, "O9": {"Vzz_1e21_V_per_m2": 1.96, "asymmetry": 0.62, "isotope": "17O", "quadrupole_coupling_size_MHz": 1.21, "highest_NQR_line_MHz": 0.342}, "O10": {"Vzz_1e21_V_per_m2": -2.04, "asymmetry": 0.92, "isotope": "17O", "quadrupole_coupling_size_MHz": 1.26, "highest_NQR_line_MHz": 0.338}, "O11": {"Vzz_1e21_V_per_m2": 2.16, "asymmetry": 0.83, "isotope": "17O", "quadrupole_coupling_size_MHz": 1.34, "highest_NQR_line_MHz": 0.364}, "O12": {"Vzz_1e21_V_per_m2": 2.0, "asymmetry": 0.91, "isotope": "17O", "quadrupole_coupling_size_MHz": 1.24, "highest_NQR_line_MHz": 0.333}}}, "structure": {"cell": {"a": 6.622, "b": 6.635, "c": 6.638, "alpha": 98.03, "beta": 98.81, "gamma": 100.44}, "sites": [["La", "1a", 0, 0, 0], ["La", "1a", 0.0981, 0.2662, 0.5671], ["La", "1a", 0.4024, 0.788, 0.7201], ["La", "1a", 0.5629, 0.0938, 0.2636], ["Zr", "1a", 0.3245, 0.5352, 0.1561], ["Zr", "1a", 0.7177, 0.4068, 0.8758], ["Zr", "1a", 0.8445, 0.7008, 0.4631], ["O", "1a", 0.023, 0.3791, 0.9584], ["O", "1a", 0.1016, 0.9446, 0.6737], ["O", "1a", 0.1052, 0.5824, 0.4159], ["O", "1a", 0.275, 0.2513, 0.2676], ["O", "1a", 0.2855, 0.81, 0.0546], ["O", "1a", 0.3974, 0.4544, 0.8392], ["O", "1a", 0.5244, 0.7588, 0.4076], ["O", "1a", 0.6384, 0.0971, 0.9184], ["O", "1a", 0.663, 0.4872, 0.1846], ["O", "1a", 0.7522, 0.3183, 0.5696], ["O", "1a", 0.7701, 0.6994, 0.7692], ["O", "1a", 0.8801, 0.9529, 0.3097]], "relaxed_in": "r²SCAN", "starting_structure": "a guess, made by putting other elements into another crystal's structure, and relaxing or resizing it with learned potentials"}, "ground_state": {"method": "r²SCAN", "program": "dft", "energy_above_hull_meV_per_atom": 65, "magnetic_order": "none"}, "notes_on_the_results": {"notes": ["Where the asymmetry is near 1, Vzz's sign and axis say little.", "The remaining notes are on the crystal's structure and ground state.", "Another structure of this formula, one built by analogy with a form of Y₄Zr₃O₁₂, in space group P-1, lies 24 meV per atom below the crystal."]}, "run_times": {"this_property": ["r²SCAN single point with electric field gradients (19 atoms, 168 k-points): 21 s on 16 vCPUs (AMD EPYC)."]}}